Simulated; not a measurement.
{"formula": "BaZn(CO3)F2", "space_group": "P6_3/m", "property": "point defect", "of": {"defect": "F on O's site"}, "method": {"name": "r²SCAN supercell at one k-point, searched from several starting structures in PBEsol, relaxed in VASP, given its energies by single points in our DFT code, corrected for its size, and set against HSE06's band edges", "program": "VASP 6.6.1 for the supercells' structures, with our DFT code for their energies, our DFT code for the band edges and the permittivity, and pydefect 0.10.1 for the correction", "known_error": "This sort of defect wasn't checked systematically, but donors' levels deeper than 0.1 eV were 0.4 eV from measured ones on average, and anion vacancies' 0.6 eV; formation energies were 0.5 eV off for Schottky and Frenkel pairs, nearly all in halides, and a like calculation of neutral oxygen vacancies was 0.8 eV off. All those tests but the oxygen vacancies' had VASP's energies for the supercells, and not our DFT code's. The cells weren't relaxed again in our DFT code, which would usually change the energies only slightly. A capture's relaxation and emission peak are more sensitive to that."}, "notes": ["Charges from +1 to −3 were calculated, in a supercell of 64 atoms whose images lie 9.7 Å apart. There, at one mean-value k-point, away from Γ, VASP relaxed 18 defect structures with PBEsol, and then, with r²SCAN, the best at each charge that the defect held. A relaxation stops, often at its first step in the second functional, once it is predicted to gain under 4 meV more in the first or 8 meV in the second, and that gain is counted. One that runs out of steps may have up to 50 meV left. The size correction (after Kumagai and Oba) uses a static permittivity of 7.8 to 11.6 by axis.", "A charge more negative than −1 would be unusual for this defect, and isn't counted. Its last electrons may be trapped on the host's atoms beside it. Whether a charge more negative than −1 is stable isn't known, since that turns on an energy that this method can't give.", "The remaining notes are on the crystal's structure and ground state.", "The gap in r²SCAN is typically 20 to 30% too narrow, by our tests."], "caution": "Some of these results are doubtful; see the notes after them.", "structure": {"cell": {"a": 4.853, "c": 9.812}, "sites": [["Ba", "2b", 0, 0, 0], ["Zn", "2c", "1/3", "2/3", 0.25], ["C", "2d", "2/3", "1/3", 0.25], ["O", "6h", 0.3777, 0.1036, 0.25], ["F", "4f", "1/3", "2/3", 0.0456]], "relaxed_in": "r²SCAN", "starting_structure": "a measured one from the Crystallography Open Database"}, "values": {"host_band_gap_eV": 7.14, "stable_charges": [1, -1], "further_charges_may_be_stable": true, "transition_levels": [{"charges": "+1/-1", "above_valence_band_eV": 4.18, "below_conduction_band_eV": 2.96}], "formation_energy_with_fermi_level_at_valence_band_top_eV": {"+1": -1.69, "0": 2.97, "-1": 6.67}, "formation_energy_with_fermi_level_in_mid_gap_eV": 1.88, "growth_for_these_energies": {"favours_the_defect": "most", "chemical_potentials_from_elements_at_0_K_eV": {"F": -3.01, "O": -2.05}, "in_equilibrium_with": ["elemental C", "solid BaF₂ from the Materials Project", "solid CO₂ from the Materials Project", "solid Ba₆Zn₇F₂₆ from the Materials Project"]}, "opposite_growth": {"chemical_potentials_from_elements_at_0_K_eV": {"F": -3.08, "O": -1.1}, "in_equilibrium_with": ["O₂ gas at 1000 K and 1 bar", "solid ZnO from the Materials Project", "solid BaCO₃ from the Materials Project"], "adds_to_formation_energy_eV": 1.02}, "capture_of_a_carrier": {"charge_before": -1, "captures": "hole", "zero_phonon_line_eV": 3.7, "relaxation_energy_eV": 1.62, "mean_phonon_energy_meV": 79, "huang_rhys_factor": null, "classical_barrier_to_nonradiative_capture_eV": 0.67, "emission_peak_if_radiative_eV": 2.09, "emission_width_at_300_K_eV": 0.88}}, "ground_state": {"method": "r²SCAN", "program": "our DFT code", "energy_above_hull_meV_per_atom": 0, "magnetic_order": "none"}, "notes_on_the_results": {"notes": ["Aligned by the mean electrostatic potential, HSE06's valence-band top lies 0.99 eV below r²SCAN's, and its conduction-band bottom 0.40 eV above r²SCAN's, whose gap is 5.76 eV with the supercell's settings. Unless it is said below, a deep level stays put while those edges move, so its depth changes by that edge's shift.", "The formation energies and levels are from single points in our DFT code with r²SCAN, at the same k-point, on the structures that VASP relaxed: the perfect cell's and the defect's at charges of +1, 0, −1, −2 and −3. The elements' energies are our DFT code's too, as the chemical potentials are. The structures, the spins, the orbitals that decide which states count and the relaxation that follows a capture are VASP's. So are r²SCAN's own gap and band edges above, and the energy by which the perfect crystal traps a carrier, which therefore compares only roughly with the energies here.", "The level (+1/−1) takes more than one electron at once (negative U), and there the charge 0 lies 0.48 eV higher.", "At a charge of +1, it has 1 C at 1.41 Å, where O had 1 C at 1.28 Å and 1 Zn at 2.02 Å (of which 1 Zn is now 2.35 Å away). At a charge of −1, it has 2 Zn at 2.03 to 2.36 Å, 3 O at 2.40 to 2.44 Å and 2 Ba at 2.65 Å, where O had 1 C at 1.28 Å, 1 Zn at 2.02 Å and 1 O at 2.22 Å (of which 1 C is now 2.78 Å away), and lies 0.6 Å off the site, and one C atom has moved 0.9 Å away from the defect's site. At a charge of −2, with one unpaired electron and 53% of the atoms' spin on one C, it has 2 Zn at 2.04 to 2.30 Å, 3 O at 2.38 to 2.46 Å and 2 Ba at 2.66 Å, where O had 1 C at 1.28 Å, 1 Zn at 2.02 Å and 1 O at 2.22 Å (of which 1 C is now 2.83 Å away), and lies 0.6 Å off the site, and one C atom has moved 1.0 Å away from the defect's site. At a charge of −3, it has 2 Zn at 2.04 to 2.26 Å, 2 O at 2.38 to 2.45 Å, 2 Ba at 2.54 to 2.77 Å and 1 C at 2.73 Å, where O had 1 C at 1.28 Å, 1 Zn at 2.02 Å and 1 Ba at 2.95 Å, and lies 0.6 Å off the site, and one C atom has moved 1.0 Å away from the defect's site.", "At a charge of −1 the defect can capture a hole from the valence-band top, which frees 3.70 eV. The atoms then move, by 7.4 amu^½ Å in mass-weighted distance, and give 1.62 eV to phonons, so the emission peaks at 2.09 eV. Of that relaxation, 0.55 eV is the correction for the cell's size, mostly for the ions' polarisation beyond it. The motion and its forces are only those within the cell. By the forces that set off that motion, the phonons' mean energy is 79 meV, and so the Huang–Rhys factor is 20. That makes the band 0.84 eV wide at half its height in the cold, and 0.88 eV at 300 K. The two states' parabolas cross 0.67 eV up, which is the classical barrier to capture without light. Any error in HSE06's gap passes into these energies. This capture is at the level (0/−1), 3.70 eV above the valence-band top and 3.44 eV below the conduction-band bottom. That isn't among the levels above, since the state at a charge of 0 misses being stable by 0.48 eV where it comes nearest. In that state, with one unpaired electron and 56% of the atoms' spin on one C, it has 1 Zn at 1.96 Å, 1 C at 1.99 Å and 1 Ba at 2.65 Å, where O had 1 C at 1.28 Å and 1 Zn at 2.02 Å, and lies 0.4 Å off the site. Stiff modes rule the phonons' mean energy, and far softer ones the atoms' motion, so that Huang–Rhys factor can't be trusted. The hole is taken from its band's edge, though by this method it first traps itself in this crystal, by 1.04 eV, which would lower the zero-phonon line by as much. In our tests in GaN, this method's emission peaks were 0.15 to 0.9 eV too low.", "These numbers aren't settled, and are only for information. With the Fermi level at the valence-band top, the formation energy came out at 13.37 eV at a charge of −2 and 20.39 eV at −3. Counted from the valence-band top, the runs put the level (−1/−2) at 6.70 eV and the level (−2/−3) at 7.02 eV.", "F₂ and O₂ are taken as no richer than at 1000 K and 1 bar, and all else is at 0 K. With the Fermi level less than 1.69 eV above the valence-band top, or less than 0.47 eV below the conduction-band bottom, its energy is below zero, so it would form until it had pushed the Fermi level back.", "Only the nearest neighbours are listed, so longer bonds may be left out. HSE06 often makes so wide a gap too narrow, by a few tenths of an eV or, in the widest, by over 2 eV, so levels may lie further from one edge or both than is given, and one just inside the true gap may be missed. The edges' error also passes into the formation energies of charged states, and of those with a shallow or localised carrier."]}, "run_times": {"this_property": ["Our DFT code, r²SCAN single point, 7 runs: from 8 s (16 atoms, 75 k-points) to 73 s (64 atoms, 1 k-point, spin-polarised, charged cell) on 4 vCPUs, summing to 4.7 min.", "Our DFT code, HSE06 single point with band energies (16 atoms, 32 k-points, bands at 1 k-point): 26 s on 16 vCPUs (AMD EPYC).", "Our DFT code, r²SCAN single point with band energies (16 atoms, 108 k-points, bands at 4 k-points): 12 s on 4 vCPUs (AMD EPYC).", "Our DFT code, r²SCAN DFPT Γ-point phonons, permittivity and Born charges with their ground state (16 atoms, 75 k-points, further k-points of its own for the field's response): 21 s on 16 vCPUs (AMD EPYC).", "pydefect, finite-size charge corrections, 21 runs: 2 to 3 s each on 4 vCPUs (AMD EPYC), summing to 50 s.", "Its runs, timed or not, include those on the perfect crystal, and any on an element, but not those behind its hull of competing phases."]}}